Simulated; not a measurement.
{"title": "On fluorinated monoclinic ZrO₂(-111), with 18.0 F per nm², one Zr atom takes 3 acac in exchange for the surface's halide", "sort": "ligand exchange", "process": "A model of a step in thermal atomic layer etching. Materials and reagents are varied systematically, so this pair needn't be a known or workable etch.", "surface": "fluorinated monoclinic ZrO₂(-111), with 18.0 F per nm². The reacting atom is one of the top Zr atoms, chosen for its bonds to F. As prepared it has 5 F and 3 O as neighbours, of which 1 F is terminal. But the starting surface here is a rebuilt form that a search found, 0.85 eV below the prepared one in r²SCAN+rVV10, in which the Zr atom has already come out onto the surface, 6.4 Å from its site, and has 6 F as neighbours. An O and an F have also traded sites 8 Å from that atom, which gives 0.2 eV of that gain.", "notation": "Each energy is that of its equation's right side less the left, so it's negative where energy is released. What isn't in square brackets is a gas. acac is acetylacetonate.", "series": [{"series": "On fluorides and fluorinated surfaces, a metal atom takes 3 acac in exchange for the surface's halide", "what_changes": "the surface", "here": "fluorinated monoclinic ZrO₂(-111), with 18.0 F per nm²"}, {"series": "On fluorinated monoclinic ZrO₂(-111), with 18.0 F per nm², one Zr atom takes 3 of an anionic ligand in exchange for the surface's halide", "what_changes": "the ligand", "here": "acac"}, {"series": "On fluorinated monoclinic ZrO₂(-111), with 18.0 F per nm², one Zr atom takes one acac after another", "what_changes": "their number", "here": 3}], "method": {"slab": "The slab was cut from the bulk crystal, with 3 trilayers, of which the lowest is held. Some of the top layer's O were each exchanged for two F, at places that were sought with the learned potential PET-MAD and ranked in r²SCAN+rVV10. That layer is an oxyfluoride, with about a quarter of the F below the surface. Its back has the same ending, which is held too. For this record DFT relaxed all but the 48 held atoms of the slab's 132 (Zr₃₆O₄₈F₄₈), in a periodic cell of 11.97 by 12.18 Å at 114° (1.33 nm²) that is 30 Å high.", "dft": "Plane-wave PAW DFT in our DFT code, with a cutoff of 570 eV (around which the plane waves fade out), the Γ point alone, Gaussian smearing of 0.02 eV and a dipole correction. Each gas is one molecule in a box, at the same cutoff. Structures were converged on r²SCAN+rVV10's own forces, to 0.03 eV/Å unless a doubt says otherwise, by our optimiser, in which a learned potential only chooses the next point. Each energy is then a single point with a search for lower electronic states, magnetic ones included. The values in HSE06-D3(BJ), rev-vdW-DF2, RPBE and ωB97M-V are such single points on r²SCAN+rVV10's structures, and not those methods' own minima or saddles. RPBE has no dispersion term, so can put a state that dispersion binds, as it does a large adsorbed molecule, far too high.", "search": "Each changed surface was searched with the potential PET-MAD-S 1.6, learned from r²SCAN without spin, with D3(BJ) added, in 480 to 768 relaxations from random starts, short hot dynamics, ligands placed anew and hops of anions. Only forms in which every ligand is whole and bonded to the reacting atom, and no other metal atom has moved by over 1.6 Å, were counted. Those counts include a deeper search, from new starts and with more moves of anions, for the starting surface, the surface with 2 acac on its Zr atom and 2 F fewer, the surface with 3 acac on its Zr atom and 3 F fewer and the surface without its Zr atom and 4 F. The prepared surface stays the start unless DFT puts another form over 0.1 eV lower. For the surface with 2 acac on its Zr atom and 2 F fewer, DFT also relaxed a form that was found from another start, or on the matching slab of Hf. For the surface with 3 acac on its Zr atom and 3 F fewer, DFT also relaxed a form that was found from another start, or on the matching slab of Hf. A further search began from a form of the state before that DFT had relaxed. The vacancy was also searched without the limit on moves, which found nothing over 0.1 eV below the given form. More starts were then made from these states' forms and their relatives' (with other ligands, or more or fewer, on this slab or a like one), and most were first relaxed and ranked with a second learned potential. Such a start led DFT to the given form of [the starting surface], [the surface with 2 acac on its Zr atom and 2 F fewer] and [the surface without its Zr atom and 4 F]. This record's counts and times leave out that ranking, and the starts that weren't kept. Molecules' shapes and spins were searched with the learned potential OrbMol-v2. DFT relaxed the lowest one or few of each, and its own lowest is given. A lower form may exist."}, "known_errors": ["This sort missed our check against the temperatures at which chlorosilanes and TiCl₄ begin to etch fluoride powders, which tests only an order. Over 17 cases, the energy of an atom's whole removal from one flat face in r²SCAN+rVV10 put 28 of 38 like pairs (74%) in the measured order, where the mark was 75% and chance gives 50%. Those cases rest on seven slabs, and no other ligand or sort of surface was tested.", "A search with twice the effort and another seed led DFT to a form of one of the changed surfaces over 0.1 eV lower in 11 of 46 repeated cases (by up to 1.33 eV). Those repeats were made without any deeper search. On halides, slabs with 1.5 to 2.1 times the atoms changed 12 cases' energies by 0.076 eV on average (2.1% of their mean size), and by at most 0.22. VASP, on the same structures and where it found the same total moments, changed 26 cases' energies by 0.035 eV on average (1.3% of their mean size), and by at most 0.18. A finer k-mesh changed 24 cases' energies by 0.007 eV on average (0.2% of their mean size), and by at most 0.08.", "With two or more ligands on the atom, one search alone can miss a far lower form. ", "Molecules and crystals passed our check of the changes between like cases, against measured or tabulated enthalpies, which include the vibrations that these energies lack. r²SCAN+rVV10's mean errors, with their shares of the enthalpies' mean size, were 0.17 eV (5%) for 19 sublimations of halides, 0.10 eV (9%) for 13 gaseous dimers and adducts, 0.31 eV (33%) for 9 gas reactions that each exchange two to four F for Cl (half of it from InF₃ alone) and 0.33 eV (35%) for 4 reactions that form gaseous acetylacetonates. In the first two groups its values mostly lie above the enthalpies. On r²SCAN+rVV10's structures the four shares were 4, 8, 50 and 52% in HSE06-D3(BJ); 11, 10, 39 and 46% in rev-vdW-DF2; 43, 42, 41 and 53% in RPBE; 4, 5, 35 and 24% in ωB97M-V.", "Energies are electronic ones, extrapolated to no smearing, with no zero-point, thermal or entropy terms and no spin–orbit coupling. They hold for this slab and coverage, and the slab's size wasn't varied for this case.", "These are differences between minima. No barrier was calculated, nor any decomposition of the ligands, and each gas is the one written molecule, though some would condense or form larger ones."], "doubts": ["Some of these results are doubtful; see the notes after them."], "values": [{"quantity": "energy to take up the last ligand from its acid", "definition": "[the surface with 2 acac on its Zr atom and 2 F fewer] + Hacac → [the surface with 3 acac on its Zr atom and 3 F fewer] + HF", "eV": {"r²SCAN+rVV10": 0.07, "HSE06-D3(BJ)": -0.02, "rev-vdW-DF2": 0.14, "RPBE": 1.05, "ωB97M-V": -0.07}, "agreement": "The 4 methods with dispersion disagree on the sign, and span 0.21 eV. RPBE, without dispersion, has the same sign as r²SCAN+rVV10."}, {"quantity": "energy for the atom to leave with its ligands", "definition": "[the surface with 3 acac on its Zr atom and 3 F fewer] → [the surface without its Zr atom and 4 F] + ZrF(acac)₃", "eV": {"r²SCAN+rVV10": 3.93, "HSE06-D3(BJ)": 4.13, "rev-vdW-DF2": 3.2, "RPBE": -0.1, "ωB97M-V": 4.16}, "agreement": "The 4 methods with dispersion agree on the sign, and span 0.96 eV, or 24% of r²SCAN+rVV10's value. RPBE, without dispersion, has the opposite sign to r²SCAN+rVV10."}, {"quantity": "energy for the atom to leave as its plain halide", "definition": "[the starting surface] → [the surface without its Zr atom and 4 F] + ZrF₄", "eV": {"r²SCAN+rVV10": 2.66, "HSE06-D3(BJ)": 2.46, "rev-vdW-DF2": 2.09, "RPBE": 0.89, "ωB97M-V": 2.71}, "agreement": "The 4 methods with dispersion agree on the sign, and span 0.62 eV, or 23% of r²SCAN+rVV10's value. RPBE, without dispersion, has the same sign as r²SCAN+rVV10."}, {"quantity": "energy of the whole removal from this site", "definition": "[the starting surface] + 3 Hacac → [the surface without its Zr atom and 4 F] + ZrF(acac)₃ + 3 HF", "eV": {"r²SCAN+rVV10": 2.45, "HSE06-D3(BJ)": 2.33, "rev-vdW-DF2": 2.19, "RPBE": 1.95, "ωB97M-V": 2.29}, "agreement": "The 4 methods with dispersion agree on the sign, and span 0.26 eV, or 11% of r²SCAN+rVV10's value. RPBE, without dispersion, has the same sign as r²SCAN+rVV10."}, {"quantity": "energy to take up the last ligand from another reagent", "definition": "[the surface with 2 acac on its Zr atom and 2 F fewer] + Sn(acac)₂ → [the surface with 3 acac on its Zr atom and 3 F fewer] + SnF(acac)", "eV": {"r²SCAN+rVV10": -0.16, "HSE06-D3(BJ)": -0.24, "rev-vdW-DF2": -0.12, "RPBE": 0.48, "ωB97M-V": -0.22}, "agreement": "The 4 methods with dispersion agree on the sign, and span 0.12 eV, or 75% of r²SCAN+rVV10's value. RPBE, without dispersion, has the opposite sign to r²SCAN+rVV10."}, {"quantity": "energy of the whole removal from this site by that reagent", "definition": "[the starting surface] + 3 Sn(acac)₂ → [the surface without its Zr atom and 4 F] + ZrF(acac)₃ + 3 SnF(acac)", "eV": {"r²SCAN+rVV10": 1.77, "HSE06-D3(BJ)": 1.64, "rev-vdW-DF2": 1.4, "RPBE": 0.25, "ωB97M-V": 1.85}, "agreement": "The 4 methods with dispersion agree on the sign, and span 0.45 eV, or 25% of r²SCAN+rVV10's value. RPBE, without dispersion, has the same sign as r²SCAN+rVV10."}], "notes": ["With 2 acac, 1 of the surface's own O has changed site. That state's energy includes this, on which the methods can differ much.", "With 3 acac, 1 of the surface's own O has changed site. That state's energy includes this, on which the methods can differ much.", "With 3 acac, the Zr atom has moved 6.5 Å from its place in the rebuilt surface."], "states": {"about": "All of these are r²SCAN+rVV10's, unless a key names another method. An atom's number is its place in the cell, and a bonded neighbour is any atom within about 1.3 times the sum of the covalent radii. A slab's gap and edges are those of the whole thin slab at its k-points, surface states and underside included, so they aren't the material's own. Where a molecule has no bound empty level, its LUMO is a state of its box. The dipole is the whole cell's, and is positive where its positive end is on top. Numbers differ from state to state. Positions are those of the reacting atom, its ligands and their bonded neighbours, or of the atoms around a vacancy, with the vacuum along +z.", "each": [{"state": "the starting surface", "formula": "Zr₃₆O₄₈F₄₈", "other_starts_relaxed_by_dft_lie_higher_by_eV": [0.19, 0.33, 0.33, 0.37, 0.37, 0.43, 0.43, 0.85], "bonded_neighbours_Å": {"Zr112": "F128 1.89, F131 1.89, F95 1.90, F124 2.22, F130 2.22, F127 2.24"}, "bonds_that_tie_it_to_the_surface_Å": {"Zr112": [2.22, 2.22, 2.24]}, "bader_charges_e": {"Zr112": 2.82}, "gap_eV": {"r²SCAN+rVV10": 4.6, "HSE06-D3(BJ)": 5.74}, "band_edges_from_the_vacuum_eV": {"r²SCAN+rVV10": {"highest_filled": -9.79, "lowest_empty": -5.18}, "HSE06-D3(BJ)": {"highest_filled": -10.65, "lowest_empty": -4.91}}, "dipole_e_Å": -0.2, "positions_Å": "F95 0.27 -3.77 18.82; Zr112 -0.48 -2.16 18.16; F124 -1.20 -0.70 16.65; F127 0.88 -2.41 16.40; F128 -1.99 -1.82 19.26; F130 -1.85 -3.40 16.92; F131 0.73 -0.84 18.77"}, {"state": "the surface with 2 acac on its Zr atom and 2 F fewer", "formula": "Zr₃₆C₁₀H₁₄O₅₂F₄₆", "other_starts_relaxed_by_dft_lie_higher_by_eV": [0.08, 0.13, 0.24, 0.24, 0.25, 0.59, 1.71, 1.74, 1.83, 1.86], "bonded_neighbours_Å": {"Zr111": "O131 2.08, O145 2.08, O137 2.09, O151 2.09, F126 2.14, F123 2.18, F129 2.18"}, "bonds_that_tie_it_to_the_surface_Å": {"Zr111": [2.14, 2.18, 2.18]}, "ligands'_bonds_to_metal_atoms_Å": ["acac: O131–Zr111 2.08, O137–Zr111 2.09", "acac: O145–Zr111 2.08, O151–Zr111 2.09"], "rise_from_its_starting_place_Å": -0.09, "bader_charges_e": {"Zr111": 2.78, "O131": -1.23, "O137": -1.22, "O145": -1.23, "O151": -1.22, "sum over the ligands": -1.07}, "gap_eV": {"r²SCAN+rVV10": 3.25, "HSE06-D3(BJ)": 4.01}, "dipole_e_Å": 1.29}, {"state": "the surface with 3 acac on its Zr atom and 3 F fewer", "formula": "Zr₃₆C₁₅H₂₁O₅₄F₄₅", "other_starts_relaxed_by_dft_lie_higher_by_eV": [0.1, 0.21, 0.37, 0.44, 1.97, 2.0, 2.2, 2.23], "bonded_neighbours_Å": {"Zr111": "O144 2.07, O136 2.10, O164 2.11, O150 2.13, O130 2.14, F114 2.12, F116 2.18"}, "bonds_that_tie_it_to_the_surface_Å": {"Zr111": [2.12, 2.18]}, "ligands'_bonds_to_metal_atoms_Å": ["acac: O130–Zr111 2.14, O136–Zr111 2.10", "acac: O144–Zr111 2.07, O150–Zr111 2.13", "acac: O158–Zr112 2.05, O164–Zr111 2.11"], "rise_from_its_starting_place_Å": -0.04, "bader_charges_e": {"Zr111": 2.79, "O130": -1.24, "O136": -1.23, "O144": -1.24, "O150": -1.24, "O158": -1.23, "O164": -1.25, "sum over the ligands": -1.75}, "gap_eV": {"r²SCAN+rVV10": 3.12, "HSE06-D3(BJ)": 3.9}, "band_edges_from_the_vacuum_eV": {"r²SCAN+rVV10": {"highest_filled": -5.59, "lowest_empty": -2.47}, "HSE06-D3(BJ)": {"highest_filled": -6.06, "lowest_empty": -2.16}}, "dipole_e_Å": 1.84, "positions_Å": "Zr111 0.81 5.90 18.12; Zr112 4.92 7.18 15.11; F114 1.57 5.01 16.36; F116 -0.25 6.86 16.47; O130 0.90 6.07 20.25; C131 1.44 6.94 21.02; C132 1.57 6.53 22.45; C133 1.88 8.19 20.59; C134 1.68 8.66 19.29; C135 2.13 10.02 18.87; O136 1.09 7.96 18.40; H137 0.58 6.27 22.84; H138 2.00 7.32 23.07; H139 2.18 5.63 22.51; H140 2.35 8.85 21.31; H141 2.91 9.90 18.11; H142 2.52 10.60 19.70; H143 1.31 10.55 18.38; O144 -1.19 5.45 18.42; C145 -1.91 4.37 18.41; C146 -3.38 4.58 18.46; C147 -1.35 3.10 18.39; C148 0.03 2.88 18.54; C149 0.55 1.49 18.70; O150 0.88 3.82 18.60; H151 -3.67 5.39 17.78; H152 -3.65 4.90 19.47; H153 -3.93 3.68 18.21; H154 -2.01 2.25 18.32; H155 0.60 1.26 19.77; H156 1.56 1.42 18.30; H157 -0.10 0.77 18.22; O158 4.88 7.49 17.14; C159 5.46 7.25 18.27; C160 6.59 8.14 18.65; C161 5.09 6.20 19.10; C162 3.90 5.46 19.05; C163 3.78 4.20 19.85; O164 2.91 5.83 18.36; H165 7.48 7.85 18.10; H166 6.79 8.09 19.72; H167 6.37 9.16 18.34; H168 5.77 5.98 19.91; H169 3.85 3.37 19.14; H170 2.81 4.14 20.33; H171 4.59 4.10 20.58"}, {"state": "Hacac", "formula": "C₅H₈O₂", "bonded_neighbours_Å": {"H1": "O8 1.03"}, "bader_charges_e": {"H1": 0.65, "O8": -1.2}}, {"state": "HF", "formula": "HF", "bonded_neighbours_Å": {"H1": "F2 0.92"}, "bader_charges_e": {"H1": 0.72, "F2": -0.72}}, {"state": "the surface without its Zr atom and 4 F", "formula": "Zr₃₅O₄₈F₄₄", "other_starts_relaxed_by_dft_lie_higher_by_eV": [0.06, 0.09, 0.1, 0.12, 0.15, 1.17, 1.21, 1.3, 1.33, 1.37], "bonded_neighbours_Å": {"F123": "Zr105 1.89", "F126": "Zr111 1.89", "F121": "Zr102 1.89", "Zr105": "F123 1.89, F99 2.23, O92 2.12, O109 2.15, O89 2.19, O86 2.23, O79 2.25", "F124": "Zr106 1.90", "Zr112": "F127 1.88, F117 2.12, F100 2.24, F114 2.41, O85 2.06, O109 2.15, O89 2.16", "Zr106": "F124 1.90, F119 2.19, O88 2.11, O108 2.13, O85 2.16, O91 2.25, O80 2.30"}, "gap_eV": {"r²SCAN+rVV10": 4.55, "HSE06-D3(BJ)": 5.69}, "dipole_e_Å": 0.01, "positions_Å": "Zr105 8.45 9.46 14.56; Zr106 14.61 13.20 14.60; Zr112 11.37 10.92 15.24; F121 5.50 10.90 16.69; F123 8.24 9.57 16.44; F124 14.81 12.93 16.47; F126 4.81 7.33 17.01"}, {"state": "ZrF(acac)₃", "formula": "ZrC₁₅H₂₁O₆F", "bonded_neighbours_Å": {"Zr1": "F2 1.93, O17 2.15, O9 2.15, O31 2.15, O23 2.19, O3 2.19, O37 2.19"}, "bader_charges_e": {"Zr1": 2.76, "F2": -0.7, "O3": -1.25, "O9": -1.24, "O17": -1.24, "O23": -1.25, "O31": -1.24, "O37": -1.25}, "homo_lumo_gap_eV": {"r²SCAN+rVV10": 3.59, "HSE06-D3(BJ)": 4.41}, "positions_Å": "Zr1 10.98 9.92 10.88; F2 12.29 9.63 12.26; O3 9.30 11.33 10.70; C4 8.11 11.32 11.14; C5 7.19 12.33 10.52; C6 7.65 10.47 12.14; C7 8.48 9.56 12.80; C8 7.94 8.70 13.91; O9 9.71 9.39 12.53; H10 7.63 13.33 10.63; H11 6.20 12.32 10.96; H12 7.11 12.13 9.45; H13 6.61 10.54 12.45; H14 8.05 7.65 13.63; H15 6.89 8.91 14.12; H16 8.54 8.86 14.80; O17 11.90 11.86 10.96; C18 11.96 12.85 10.17; C19 12.42 14.14 10.79; C20 11.66 12.79 8.81; C21 11.29 11.60 8.18; C22 11.04 11.58 6.70; O23 11.15 10.49 8.77; H24 12.50 14.95 10.06; H25 13.38 13.99 11.27; H26 11.71 14.42 11.57; H27 11.76 13.69 8.21; H28 11.67 10.82 6.24; H29 11.23 12.55 6.23; H30 10.01 11.29 6.51; O31 12.13 8.34 10.01; C32 11.92 7.49 9.08; C33 13.14 6.79 8.56; C34 10.65 7.18 8.58; C35 9.48 7.75 9.07; C36 8.15 7.32 8.54; O37 9.45 8.63 9.99; H38 12.90 6.05 7.80; H39 13.66 6.32 9.39; H40 13.81 7.54 8.14; H41 10.58 6.43 7.80; H42 7.65 8.19 8.10; H43 7.52 6.99 9.37; H44 8.23 6.53 7.80"}, {"state": "ZrF₄", "formula": "ZrF₄", "bonded_neighbours_Å": {"Zr1": "F5 1.90, F3 1.90, F2 1.90, F4 1.90"}, "bader_charges_e": {"Zr1": 2.75, "F5": -0.69}}, {"state": "Sn(acac)₂", "formula": "SnC₁₀H₁₄O₄", "bonded_neighbours_Å": {"Sn1": "O8 2.15, O22 2.15, O2 2.26, O16 2.26"}, "bader_charges_e": {"Sn1": 1.45, "O22": -1.25}}, {"state": "SnF(acac)", "formula": "SnC₅H₇O₂F", "bonded_neighbours_Å": {"Sn1": "F2 1.96, O9 2.13, O3 2.13"}, "bader_charges_e": {"Sn1": 1.44, "F2": -0.76, "O9": -1.25}}]}, "notes_on_the_results": {"doubts": ["In the surface with 2 acac on its Zr atom and 2 F fewer the ligands come within 2.8 Å of their periodic images, so its energy is that of a crowded layer.", "In the surface with 2 acac on its Zr atom and 2 F fewer, 4 atoms that lay over 6 Å from the site have moved by over 0.9 Å, so its energy includes a wider rearrangement, and may depend on the cell.", "In the surface with 3 acac on its Zr atom and 3 F fewer the ligands come within 2.6 Å of their periodic images, so its energy is that of a crowded layer.", "In the surface with 3 acac on its Zr atom and 3 F fewer, 4 atoms that lay over 6 Å from the site have moved by over 0.9 Å, so its energy includes a wider rearrangement, and may depend on the cell."]}, "run_times": ["r²SCAN+rVV10 relaxation in our DFT code, with the learned potential PET-MAD choosing the steps, 60 runs (127 to 171 atoms): 41 to 352 s each on 16 vCPUs (AMD EPYC, AMD EPYC 9755, Intel Xeon).", "r²SCAN+rVV10 single point in our DFT code, with a search for lower electronic states, 60 runs (127 to 171 atoms): 79 to 359 s each on 16 vCPUs (AMD EPYC, AMD EPYC 9755, Intel Xeon).", "search for low forms with the learned potential PET-MAD and D3(BJ), 15 runs (127 to 171 atoms): 1,412 to 6,724 s each on 16 vCPUs (AMD EPYC, Intel Xeon).", "search for low forms with the learned potential PET-MAD and D3(BJ), 2 runs (132 atoms): 2,909 to 4,368 s each on 32 vCPUs (AMD EPYC, Intel Xeon).", "rev-vdW-DF2 single point in our DFT code, with a search for lower electronic states, 5 runs (127 to 171 atoms): 79 to 159 s each on 16 vCPUs (AMD EPYC, AMD EPYC 9755).", "RPBE single point in our DFT code, with a search for lower electronic states, 5 runs (127 to 171 atoms): 59 to 113 s each on 16 vCPUs (AMD EPYC, AMD EPYC 9755).", "HSE06-D3(BJ) single point in our DFT code, with a search for lower electronic states, 5 runs (127 to 171 atoms): 18 to 26 s each on one H100.", "ωB97M-V single point in our DFT code, with a search for lower electronic states, 5 runs (127 to 171 atoms): 46 to 59 s each on one H100.", "search for a molecule's low forms with the learned potential OrbMol-v2, 6 runs (2 to 44 atoms): 13 to 932 s each on 8 vCPUs (AMD EPYC, Intel Xeon).", "r²SCAN+rVV10 relaxation of a molecule in our DFT code, with the learned potential OrbMol-v2 choosing the steps, 6 runs (2 to 44 atoms): 12 to 823 s each on 16 vCPUs (AMD EPYC).", "r²SCAN+rVV10 single point of a molecule in our DFT code, with a search for lower electronic states, 4 runs (2 to 16 atoms): 32 to 53 s each on 8 vCPUs (AMD EPYC).", "rev-vdW-DF2 single point of a molecule in our DFT code, with a search for lower electronic states, 4 runs (2 to 16 atoms): 18 to 34 s each on 8 vCPUs (AMD EPYC).", "RPBE single point of a molecule in our DFT code, with a search for lower electronic states, 4 runs (2 to 16 atoms): 9 to 20 s each on 8 vCPUs (AMD EPYC).", "HSE06-D3(BJ) single point of a molecule in our DFT code, with a search for lower electronic states, 5 runs (5 to 44 atoms): 12 to 19 s each on one H200.", "ωB97M-V single point of a molecule in our DFT code, with a search for lower electronic states, 5 runs (5 to 44 atoms): 14 to 43 s each on one H200.", "HSE06-D3(BJ) single point of a molecule in our DFT code, with a search for lower electronic states (2 atoms): 19 s on 8 vCPUs (AMD EPYC).", "ωB97M-V single point of a molecule in our DFT code, with a search for lower electronic states (2 atoms): 66 s on 8 vCPUs (AMD EPYC).", "r²SCAN+rVV10 single point of a molecule in our DFT code, with a search for lower electronic states, 2 runs (29 to 44 atoms): 47 to 84 s each on 16 vCPUs (AMD EPYC).", "rev-vdW-DF2 single point of a molecule in our DFT code, with a search for lower electronic states, 2 runs (29 to 44 atoms): 32 to 46 s each on 16 vCPUs (AMD EPYC).", "RPBE single point of a molecule in our DFT code, with a search for lower electronic states, 2 runs (29 to 44 atoms): 17 to 30 s each on 16 vCPUs (AMD EPYC)."]}